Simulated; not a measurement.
{"film": "amorphous In–Ga–Zn oxide (In:Ga:Zn = 10:1:1)", "defect": "an oxygen vacancy", "method": "Plane-wave PAW DFT in VASP 6.6.1, with the potentials In_d, Ga_d_GW, Zn, O and H, at 450 eV, in a periodic amorphous cell of about 72 metal atoms, made self-consistent at the one k-point (¼, ¼, ¼). Each run begins with a rough one in PBEsol, which in a charged cell gives a BRMIX warning, as it starts from neutral atoms. Every run is a single point at a structure that r²SCAN relaxed in our DFT code, in a cell that a learned potential had quenched. A defect's structure is a minimum from a search about one site. It needn't be the lowest there, nor its charge the stable one. The cell has one defect for about 100 O, and a uniform background cancels any charge. Its O are matched to the perfect film's by the least movement, which also names any vacant site, and a distance from the defect is from the nearest of that site and its H. The O K edge is the absorption of X-rays by one O's 1s electron, in the dipole approximation, as the mean of three polarisations. The cell is made self-consistent, without spin, with a whole 1s electron or half of one taken from that O and from the cell, in the meta-GGA r²SCAN or LAK. With that density held, the empty levels are found at four special k-points. A line's energy is its level, plus the cost in total energy of the whole hole in the same functional, plus one constant for each method, which puts crystalline ZnO's highest peak at 537.6 eV, the median of seven published spectra, which span 1.1 eV. Lines are Gaussians, 1 eV wide at half height, and there are no vibrations or excitations of a second electron. Everything is for 528 to 548 eV. The edge is where the cross-section first reaches 0.25 Mb, the mean energy is weighted by it, and a peak is a maximum that stands out by 3% of the highest. An initial-state shift is the depth of r²SCAN's 1s level with no hole, less the mean in the perfect cell. For that, the levels of the half of the atoms that lie furthest from the defect are aligned with the perfect cell's. The O is the hydroxyl's, or at a vacancy the one within 4 Å whose level the vacancy changes most, up or down. It's compared with the O at the same site of the perfect film. A film's spectrum would be the mean over all its O. The initial-state shifts aren't corrected for the charged defect's periodic images or background. In, Ga and Zn count as bonded to O within 2.65, 2.35 and 2.5 Å, and to H within 2.45, 2.2 and 2.25, and H to O within 1.3.", "film's_making": "The film is modelled by 7 cubic, periodic and stoichiometric cells of 177 atoms, with no surface and no hydrogen of their own. A learned potential cooled each from a melt, at 30 K/ps from 1,900 to 700 K, at no pressure. Most compositions were cooled more slowly, but those like this one then tend to crystallise. 1 more of this film's cells was dropped for beginning to crystallise. r²SCAN relaxed the cells to zero pressure, though a cube keeps a shear stress of about 1 GPa, and aged them: it put a vacancy (neutral, and +2) or a proton at each O, or a hydride beside each metal atom, relaxed, undid that and relaxed again, and kept any form that was over 0.04 eV lower with no O–O or metal–metal bond. A wider search can still find lower ones. A sputtered or ALD film isn't made so, and its structure may differ.", "known_errors": "At three sites in r²SCAN with a whole hole, a 3×3×3 mesh in place of the four k-points changed the cross-section by 1% on average, and moved the edge and peaks by at most 0.1 eV, though a faint peak can come or go. No larger cell was tried, and no second code has repeated a spectrum.", "lab_check": "Six measured peaks of crystalline β-Ga₂O₃, In₂O₃ and Mg(OH)₂ were compared with our nearest ones. On the scale that we had fixed beforehand, from the highest peaks of ZnO and MgO, r²SCAN's with a whole hole were 1.0 eV off on average, or 30% of the peaks' spacing, which misses our bar of 15%. That matched different peaks of MgO, so after seeing the spectra we set the scale here on ZnO alone. On it the miss is 0.5 eV (15%) with a whole hole in either functional, which is no fresh test. Half a hole does as well on the oxides, but gives no separate first peak in the hydroxide. The heights weren't checked, and we found no measured spectrum of a film like these or of a defect.", "series": "O K edges: oxygen vacancies in amorphous In–Ga–Zn oxide (In:Ga:Zn = 10:1:1)", "cell": {"name": "cell 5, site 167", "atoms_with_no_defect": "In60 Ga6 Zn6 O105", "side_Å": 13.35, "film's_density_g/cm³": 6.57}, "charge": "+2", "metals_about_the_vacant_site_in_the_perfect_film": "In2Zn", "atoms_within_4_Å_of_the_defect_or_described_below,_by_their_numbers_in_this_cell,_xyz_in_Å": "the vacant site: 0.00 0.00 0.00; O 117: 0.52 -0.40 1.91; In 59: -1.82 -1.43 -0.61; Zn 67: 0.37 0.45 -2.41; In 6: 1.81 1.24 1.35; O 139: 0.54 2.64 0.42; O 111: -1.12 -0.68 -2.53; O 81: 1.66 -1.04 -2.48; O 113: -2.37 -1.80 1.39; O 108: 3.20 -0.23 0.80; In 32: 2.88 -1.49 -0.80; O 126: -3.28 0.12 -0.63; O 100: 1.24 2.05 -2.34; O 128: -0.57 -3.12 -1.15; O 88: -1.59 1.47 2.59; In 7: 1.40 -2.11 2.52; In 53: -1.22 3.17 1.35; O 172: 2.17 -2.92 0.70; In 9: -0.12 0.39 3.78; In 42: -3.05 -0.03 2.38; Ga 65: -3.22 1.90 -1.11; In 14: 0.15 -2.51 -3.10", "about_this_form": ["This form is a minimum in r²SCAN, but not in HSE06. Relaxing it in HSE06 in our DFT code led to another structure, with a move of 0.7 Å and a formation energy about 0.1 eV lower. All values here, HSE06's included, are at r²SCAN's structure.", "A wider search in r²SCAN has since found a lower form at this site and charge.", "The film doesn't go back once this defect is undone, so its changes include a lasting rearrangement."], "O": "atom 111", "is": "the most changed O within 4 Å", "neighbours_(and_how_many_O_each_metal_has)": "Zn at 1.88 Å (3 O), In at 2.18 Å (5 O), In at 2.29 Å (6 O), In at 2.36 Å (6 O)", "from_the_defect_Å": 2.85, "in_the_perfect_film": "Zn at 2.02 Å (5 O), In at 2.12 Å (6 O), In at 2.12 Å (5 O), In at 2.33 Å (6 O)", "moved_from_there_Å": 0.21, "initial-state_shift_in_r²SCAN_eV": 0.41, "of_which_the_change_from_the_perfect_film_eV": 0.66, "absorption_in_the_perfect_film": {"cross-section_in_Mb_at_every_0.5_eV_from_528_eV": {"r²SCAN, whole hole": "0.00 0.00 0.00 0.00 0.01 0.04 0.10 0.22 0.41 0.65 0.77 0.72 0.64 0.67 0.73 0.74 0.77 0.85 0.86 0.93 1.01 0.88 0.68 0.61 0.56 0.48 0.42 0.40 0.37 0.33 0.30 0.30 0.32 0.34 0.31 0.29 0.29 0.31 0.32 0.34 0.35", "r²SCAN, half a hole": "0.00 0.00 0.00 0.01 0.04 0.09 0.16 0.27 0.44 0.64 0.75 0.70 0.67 0.71 0.76 0.76 0.80 0.87 1.00 1.20 1.24 1.05 0.92 0.86 0.74 0.62 0.57 0.53 0.46 0.41 0.39 0.40 0.42 0.38 0.35 0.34 0.35 0.35 0.37 0.39 0.38", "LAK, whole hole": "0.00 0.00 0.00 0.00 0.01 0.04 0.11 0.23 0.41 0.61 0.74 0.71 0.66 0.69 0.71 0.72 0.77 0.83 0.82 0.89 0.96 0.84 0.66 0.59 0.55 0.46 0.39 0.38 0.36 0.32 0.31 0.30 0.32 0.33 0.31 0.29 0.29 0.30 0.32 0.33 0.34"}, "peaks_in_eV_(and_Mb)": {"r²SCAN, whole hole": "533.1 (0.77), 537.9 (1.01), 544.4 (0.34)", "r²SCAN, half a hole": "533.0 (0.75), 537.8 (1.26)", "LAK, whole hole": "533.1 (0.74), 538.0 (0.96), 544.4 (0.33)"}, "edge_eV": {"r²SCAN, whole hole": 531.6, "r²SCAN, half a hole": 531.43, "LAK, whole hole": 531.58}, "mean_energy_eV": {"r²SCAN, whole hole": 538.32, "r²SCAN, half a hole": 538.52, "LAK, whole hole": 538.31}}, "absorption_with_the_defect": {"cross-section_in_Mb_at_every_0.5_eV_from_528_eV": {"r²SCAN, whole hole": "0.00 0.00 0.00 0.00 0.03 0.13 0.27 0.41 0.52 0.64 0.77 0.86 0.83 0.72 0.57 0.52 0.55 0.61 0.71 0.82 0.90 0.84 0.74 0.62 0.52 0.48 0.47 0.47 0.46 0.41 0.37 0.33 0.31 0.31 0.30 0.29 0.30 0.32 0.31 0.31 0.32", "r²SCAN, half a hole": "0.00 0.00 0.00 0.01 0.06 0.17 0.34 0.51 0.61 0.68 0.81 0.87 0.88 0.79 0.69 0.64 0.60 0.64 0.78 0.98 1.05 1.03 0.95 0.80 0.69 0.64 0.62 0.61 0.56 0.49 0.43 0.40 0.39 0.38 0.36 0.36 0.37 0.37 0.36 0.35 0.34", "LAK, whole hole": "0.00 0.00 0.00 0.01 0.07 0.19 0.30 0.40 0.50 0.61 0.74 0.82 0.79 0.70 0.56 0.51 0.54 0.61 0.71 0.80 0.85 0.80 0.71 0.60 0.51 0.46 0.45 0.45 0.45 0.40 0.35 0.32 0.31 0.30 0.29 0.29 0.30 0.31 0.31 0.31 0.32"}, "peaks_in_eV_(and_Mb)": {"r²SCAN, whole hole": "533.6 (0.87), 538.0 (0.90)", "r²SCAN, half a hole": "533.8 (0.88), 537.9 (1.05)", "LAK, whole hole": "533.6 (0.82), 538.0 (0.85)"}, "edge_eV": {"r²SCAN, whole hole": 530.94, "r²SCAN, half a hole": 530.74, "LAK, whole hole": 530.78}, "mean_energy_eV": {"r²SCAN, whole hole": 538.18, "r²SCAN, half a hole": 538.31, "LAK, whole hole": 538.15}}, "change_from_the_perfect_film_eV": {"edge": {"r²SCAN, whole hole": -0.66, "r²SCAN, half a hole": -0.68, "LAK, whole hole": -0.8}, "mean energy": {"r²SCAN, whole hole": -0.13, "r²SCAN, half a hole": -0.21, "LAK, whole hole": -0.16}}, "run_times": ["r²SCAN ground state, with core levels and field gradients, in VASP, 2 runs (176 to 177 atoms): 796 to 831 s each on 16 vCPUs (AMD EPYC).", "r²SCAN single point with a core hole, and its absorption at that density, in VASP, 2 runs (176 to 177 atoms): 1,957 to 2,570 s each on 16 vCPUs (AMD EPYC).", "r²SCAN single point with half a core hole, and its absorption at that density, in VASP, 2 runs (176 to 177 atoms): 2,629 to 3,449 s each on 16 vCPUs (AMD EPYC, Intel Xeon).", "LAK single point with a core hole, and its absorption at that density, in VASP, 2 runs (176 to 177 atoms): 2,026 to 2,747 s each on 16 vCPUs (AMD EPYC).", "LAK ground state, with core levels and field gradients, in VASP, 2 runs (176 to 177 atoms): 804 to 1,001 s each on 16 vCPUs (AMD EPYC, Intel Xeon)."]}